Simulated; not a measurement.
{"formula": "Pu2Si2O7", "space_group": "C2/m", "property": "magnetic ordering temperature, exchange couplings and magnons", "method": {"name": "r²SCAN+U (U = 1 eV on Pu) fit to collinear orders' energies, with a classical Monte Carlo", "program": "The DFT code and UppASD 6.0.2", "known_error": "Our tests had too few crystals with such spins to give its error."}, "notes": ["The couplings are from the energies of collinear orders, with the relaxed crystal held. 19 runs were made, in cells of up to 22 atoms. The k-meshes have 30 to 75 points.", "The Curie–Weiss temperature is much rougher than an ordering temperature, and can have the wrong sign where couplings compete.", "With the same couplings, quantum spins S would have mean-field and Curie–Weiss temperatures (S + 1)/S times as large as these classical ones.", "With a U the couplings and magnons may still be too strong. Classical spins order too low, which can hide that in the temperature.", "The remaining notes are on the crystal's structure and ground state.", "With spin–orbit coupling a gap in r²SCAN+U is usually too narrow, so it needn't be nearer the real one than the gap without.", "r²SCAN+U can choose the wrong magnetic order, or give one to a crystal that really has none."], "caution": "The crystal's structure or ground state is in some doubt; see the notes after the results.", "values": {"neel_temperature_K": null}, "structure": {"cell": {"a": 7.197, "b": 9.25, "c": 4.755, "beta": 100.78}, "sites": [["Pu", "4g", 0, 0.3041, 0], ["Si", "4i", 0.2118, 0, 0.4183], ["O", "2c", 0, 0, 0.5], ["O", "4i", 0.3651, 0, 0.7165], ["O", "8j", 0.2351, 0.1449, 0.2332]], "relaxed_in": "r²SCAN+U (U = 1 eV on Pu)", "starting_structure": "a calculated one from the Alexandria database"}, "ground_state": {"method": "r²SCAN+U", "program": "dft", "energy_above_hull_meV_per_atom": 30, "magnetic_order": "antiferromagnetic"}, "notes_on_the_results": {"notes": ["Because of the f moments of Pu, none of the figures below is given as a value.", "They are fitted to E = −Σ J e·e over pairs of unit vectors, so a positive J favours parallel spins. There are 10 couplings, out to 7.4 Å, which take in those of longer bonds. The fit has no separate term for one bond within that reach, at 6.55 Å, so its coupling is either missing or taken in by others. The fit misses the energies by 0.00 meV per spin, where those energies span 2.7 meV per spin. The spins are Pu 5.0 μB, by the orders' net moments. Spin–orbit coupling is left out, and the functional describes the f moments of Pu badly, so what follows may be far from the truth.", "The chief couplings in meV, each with the first atom's number of such neighbours and how their spins lie: Pu–Pu +1.01 (1 at 3.62 Å, parallel), −0.81 (2 at 3.74 Å, opposed), +0.03 (2 at 4.75 Å, opposed), +0.14 (2 at 5.49 Å, parallel), −0.07 (1 at 5.63 Å, parallel), +0.02 (4 at 5.86 Å, opposed), +0.08 (2 at 5.98 Å, opposed), +0.02 (4 at 7.11 Å, parallel), −0.01 (2 at 7.20 Å, parallel), +0.01 (2 at 7.37 Å, opposed).", "All of one atom's couplings add up to: Pu +2.60 meV. In such a sum each counts as positive where it favours this order. In the model, parallel spins lie 1.3 meV per spin above this order, with the structure held.", "In the model this order is stable against every small turn, so no spiral, canting or other order lies lower.", "In a classical Monte Carlo (UppASD) it orders at 4.9 K, against 10 K in mean field. The Curie–Weiss temperature is −0.10 K for these classical spins.", "Magnons, by UppASD's linear spin-wave theory without anisotropy: their band is 1.5 meV wide, and long waves travel at 0.34 km/s in the fastest direction and 0.08 in the slowest.", "The remaining notes are on the crystal's structure and ground state.", "The crystal lies 30 meV per atom above another structure of this formula, one built by analogy in space group P2_1/m.", "The ground state's moments on plutonium are the spins alone, without the orbital moments that spin–orbit coupling brings. The real moments on plutonium, and their order, may be quite different, or they may vanish."]}, "run_times": {"this_property": ["r²SCAN+U single point, 13 runs (spin-polarised): from 47 s (22 atoms, 30 k-points) to 3.5 min (22 atoms, 36 k-points) on 4 vCPUs (Intel Xeon), summing to 21 min.", "r²SCAN+U single point, 6 runs (22 atoms, spin-polarised): from 12 s (36 k-points) to 44 s (32 k-points) on 16 vCPUs, summing to 2.7 min.", "UppASD, classical Heisenberg Monte Carlo temperature scan with the model's ground state and spin waves (4 spins and 44 couplings per cell, supercells of some thousands of spins): 25 s on 16 vCPUs (AMD EPYC).", "Together these used 2.2 vCPU-hours."]}}